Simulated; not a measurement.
{"formula": "ZrSiS", "space_group": "P4/nmm", "property": "a calculation that gave no result", "of": {"calculation": "a search for hops corrected by DFT", "settings": {"ion": "S", "by": "interstitial", "directions": 3}}, "method": {"name": "a search for hops corrected by DFT, for the crystal as relaxed in r²SCAN", "program": "UPET 0.3.1, and the DFT code"}, "structure": {"origin_choice": 2, "cell": {"a": 3.549, "c": 8.146}, "sites": [["Zr", "2c", 0.25, 0.25, 0.2684], ["Si", "2a", 0.75, 0.25, 0], ["S", "2c", 0.25, 0.25, 0.6228]], "relaxed_in": "r²SCAN", "starting_structure": "a measured one from the Crystallography Open Database"}, "ground_state": {"method": "r²SCAN", "program": "dft", "energy_above_hull_meV_per_atom": 0, "magnetic_order": "none"}, "notes_on_the_results": {"notes": ["No barrier is given for interstitial S in all three directions, since DFT didn't settle the saddle in 10 steps from the learned potential's structure. The search ran in the learned potential PET-MAD, in a supercell of 48 atoms that repeats every 10.0 Å, with the crystal's lattice held. The interstitial is neutral, since the crystal is a metal. As the potential relaxes it in this supercell, without DFT, the interstitial can rest in several forms. The lowest turned up only along one of the paths, and is at (0.25, 0.64, 0.07), with 3 Si at 2.25 to 2.33 Å and 2 Zr at 2.42 to 2.64 Å (1 atom of Si has moved 1.6 Å). Form A, which is 0.51 eV higher, is at (0.25, 0.25, 0.10), with 4 Si at 2.24 Å and 1 Zr at 2.41 Å (1 atom of Zr has moved 1.0 Å). Form B, which is 0.62 eV higher, is a pair of S atoms 1.97 Å apart that share one S site. Form C, which is 0.62 eV higher, is at (0.00, 0.00, 0.50), with 2 Zr at 2.44 Å and 2 S at 2.14 Å. Energies are counted from the interstitial's lowest form, and the potential's values, in the same supercell, are in brackets. Those values, all of the potential's other figures below and the lengths of the hops come from structures that the potential relaxed and DFT didn't. The interstitial's hops calculated in r²SCAN are one from form A to form B, in which 2 atoms move together, by 3.22 and 1.03 Å, with its saddle at 0.52 eV (1.19); one from form A to form A, of 2.95 Å, at 0.89 eV (1.26). DFT's steps broke off before they had settled the saddle at 0.89 eV, so that energy is only the last step's, and is no result. The potential's own energies, on structures that it relaxed and DFT didn't, give 1.26 eV in this supercell. DFT has no energy for the saddle that limits the path, so none of its figures counts as a value. In the supercell the potential has 0.65 eV for the saddle that limits its own easiest path, and on the same structures, with no atom moved, a second potential, PET-OMat, has 0.44 eV."]}, "run_times": {"this_calculation": ["The learned potential PET-MAD, relaxations and nudged elastic bands for an interstitial's hops, then single points of the smaller cell in PET-OMat (49 atoms, at least 21 paths, minima and saddles relaxed again with 289 atoms): 95 min on 16 vCPUs (AMD EPYC).", "The learned potential PET-MAD, finite-difference Hessian to precondition DFT's steps, 3 runs (49 atoms): 26 to 32 s each on 4 vCPUs (AMD EPYC), summing to 89 s.", "r²SCAN single point, 19 runs (49 atoms, 75 k-points): 26 s to 2.5 min each on 16 vCPUs, summing to 18 min.", "Together these used 30 vCPU-hours."]}}